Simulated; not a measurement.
{"formula": "Ca2AgBiS4", "space_group": "Fmm2", "property": "point defect", "of": {"defect": "Ca on Bi's site"}, "method": {"name": "DD-RSH-CAM supercell at one k-point, with the atoms held where r²SCAN left them after a search in PBEsol, and corrected for its size", "program": "VASP 6.6.1, with our DFT code for the band gap and the permittivities, and pydefect 0.10.1 for the correction"}, "notes": ["Charges from +1 to −1 were calculated, in a supercell of 48 atoms whose images lie 10.6 Å apart. There, at one mean-value k-point, away from Γ, VASP relaxed eleven defect structures with PBEsol, and then, with r²SCAN, the best at each charge that the defect held. A relaxation stops, often at its first step in the second functional, once it is predicted to gain under 4 meV more in the first or 8 meV in the second, and that gain is counted. One that runs out of steps may have up to 50 meV left. The size correction (after Kumagai and Oba) uses a static permittivity of 26 to 71 by axis.", "Only the nearest neighbours are listed, so longer bonds may be left out.", "A shallow level's depth isn't the hybrid's own, since the model takes its mass and permittivity from the study in r²SCAN.", "The remaining notes are on the crystal's structure and ground state.", "The ground state's two gaps alone don't show whether spin–orbit coupling has inverted the bands.", "r²SCAN puts Cu's and Ag's filled d levels too high, so such a compound's gap is typically 0.6 to 1.1 eV too narrow, and can close.", "With spin–orbit coupling a gap in r²SCAN is usually too narrow, unless the bands are inverted, so it needn't be nearer the real one than the gap without."], "caution": "Some of these results are doubtful; see the notes after them.", "values": {"host_band_gap_eV": 1.42, "stable_charges": [0, -1], "further_charges_may_be_stable": true, "transition_levels": [{"charges": "0/-1", "above_valence_band_eV": 0.0, "below_conduction_band_eV": 1.42, "kind": "shallow acceptor"}]}, "structure": {"cell": {"a": 8.003, "b": 11.466, "c": 8.03}, "sites": [["Ag", "4a", 0, 0, 0], ["Ca", "8b", 0.25, 0.25, 0.2178], ["Bi", "4a", 0, 0, 0.4846], ["S", "8c", 0, 0.2459, 0.4687], ["S", "8d", 0.2394, 0, 0.7117]], "relaxed_in": "r²SCAN", "starting_structure": "a calculated one from the Alexandria database"}, "ground_state": {"method": "r²SCAN", "program": "our DFT code", "energy_above_hull_meV_per_atom": 13, "magnetic_order": "none"}, "notes_on_the_results": {"notes": ["VASP then ran DD-RSH-CAM on two of the defect's structures and on the perfect cell, with the atoms held. Those are the states that were stable in r²SCAN or might become so, and the hybrid hasn't tested any other charge. The valence-band top is the perfect cell's highest level, moved by r²SCAN's step from its k-point to the true top, and the gap of 1.4 eV is DD-RSH-CAM's by our DFT code. These values leave out spin–orbit coupling, which narrows the ground state's gap by 0.68 eV. DD-RSH-CAM's share of exact exchange falls from 100% at short range to 11% at long range, which is the inverse of the crystal's electronic permittivity, and is half way between at 0.4 Å.", "As the Fermi level rises through the gap, the defect's charge goes from 0 to −1. (0/−1) is shallow: no deeper state of its hole was found, and a hydrogen-like model with a calculated band mass of 0.57 free-electron masses binds it by under 0.01 eV. No positive state was found to be stable in the gap (but no starting structure put a second hole into the first one's distortion).", "Counting from the valence-band top, the study from r²SCAN's energies, in HSE06's gap of 1.3 eV, has (0/−1) at 0.09 eV. That puts (0/−1) 1.22 eV below HSE06's conduction-band bottom. That study's energy at a charge of 0 isn't plain r²SCAN's, whose self-interaction tends to spread a carrier. The trapped hole's energy is taken from its orbital, as calculated in the same structure without that carrier.", "At a charge of −1, it has 6 S at 2.74 to 2.93 Å, where Bi had 6 S at 2.65 to 3.02 Å, and 2 Ag atoms have moved 0.8 to 1.0 Å off their sites.", "At a charge of +1 and 0 at least one starting structure didn't settle, or rearranged the whole cell, and is left out."], "on_the_method": {"known_error": "This sort of defect wasn't checked systematically, but donors' levels deeper than 0.1 eV were 0.4 eV from measured ones on average, and anion vacancies' 0.2 eV."}}, "run_times": {"this_property": ["Our DFT code, r²SCAN DFPT permittivity and Born charges with their ground state (8 atoms, 128 k-points, 9×9×9 k-mesh for the density and further k-points of its own for the field's response): 1.8 min on 16 vCPUs (AMD EPYC).", "Our DFT code, RPA@r²SCAN dielectric matrix at one q-point with its ground state (8 atoms, 4 k-points, 768 empty bands, 150 eV screening cutoff): 19 s on 16 vCPUs (AMD EPYC).", "Our DFT code, DD-RSH-CAM single point, 2 runs (8 atoms, 75 k-points): 50 to 62 s each on 16 vCPUs.", "Our DFT code, DD-RSH-CAM's screened stand-in single point with band energies (8 atoms, 75 k-points, bands at 7 k-points): 94 s on 16 vCPUs (AMD EPYC).", "Our DFT code, r²SCAN single point (8 atoms, 4×4×4 k-mesh): 14 s on 4 vCPUs (AMD EPYC).", "Our DFT code, HSE06 single point with band energies (8 atoms, 75 k-points, bands at 7 k-points): 79 s on 16 vCPUs (AMD EPYC).", "Our DFT code, HSE06 single point (8 atoms, 75 k-points): 37 s on 16 vCPUs (AMD EPYC).", "Our DFT code, r²SCAN single point with band energies (8 atoms, 5×5×5 k-mesh, bands at 4 k-points): 10 s on 4 vCPUs (AMD EPYC).", "Our DFT code, r²SCAN DFPT Γ-point phonons, permittivity and Born charges with their ground state (8 atoms, 128 k-points, 9×9×9 k-mesh for the density and further k-points of its own for the field's response): 2.1 min on 16 vCPUs (AMD EPYC).", "Our DFT code, r²SCAN DFPT Γ-point phonons with their ground state (8 atoms, 432 k-points): 50 s on 16 vCPUs (AMD EPYC).", "pydefect, finite-size charge corrections, 18 runs: 2 to 4 s each on 4 vCPUs, summing to 50 s.", "Its runs, timed or not, include those on the perfect crystal, and the semilocal search for the defect's structures."]}}